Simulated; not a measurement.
{"formula": "GdTeI", "space_group": "Pmmn", "property": "magnetic ground state among collinear orders", "method": {"name": "r²SCAN+rVV10", "program": "dft", "known_error": "On compounds whose moments are Gd's in our tests, it told rightly whether a magnet has a net moment or is an antiferromagnet in 74 of 88, and gave a net moment to 14 of the 68 antiferromagnets. Its competing phases and elements may have used any of our builds. Put on one zero, their energies agreed within 0.13 meV per atom in nine of ten, but about one magnetic run in fifty ended in another state."}, "notes": ["The moments are spins alone, and a site's is that within a sphere whose radius is about 0.4 of its atom's shortest bond.", "The values with spin–orbit coupling rest on a further run, with no atom moved and the spins started along c. All the others leave it out.", "The gap in r²SCAN+rVV10 is typically 20 to 30% too narrow, by our tests.", "With spin–orbit coupling a gap in r²SCAN+rVV10 is usually too narrow, so it needn't be nearer the real one than the gap without."], "caution": "Some of these results are doubtful; see the notes after them.", "structure": {"origin_choice": 2, "cell": {"a": 4.377, "b": 6.143, "c": 8.677}, "sites": [["Gd", "2a", 0.25, 0.25, 0.1372], ["Te", "2b", 0.25, 0.75, 0.1166], ["I", "2b", 0.25, 0.75, 0.6164]], "relaxed_in": "r²SCAN+rVV10", "starting_structure": "a calculated one, made by putting other elements into a structure from the Materials Project or the Crystallography Open Database and relaxing it with the learned potential PET-OMat"}, "values": {"magnetic_order": "antiferromagnetic", "kind_of_order_is_decided_in_this_method": true, "net_moment_μB_per_formula_unit": 0.0, "site_moments_μB": {"Gd": [7.02, -7.02]}, "with_spin_orbit": {"sizes_of_spin_moments_μB": {"Gd": 6.99}}, "without_it_on_the_same_k_points": {"sizes_of_spin_moments_μB": {"Gd": 7.02}}, "list_of_orders": [{"order": "the ground state's order (spins opposed in all of the Gd–Gd pairs at 4.38 Å, half at 4.46 Å, all at 6.14 Å and half at 7.34 Å)", "energy_meV_per_magnetic_atom": -4.1}, {"order": "spins opposed in none of the Gd–Gd pairs at 4.38 Å, half at 4.46 Å, all at 6.14 Å and half at 7.34 Å", "energy_meV_per_magnetic_atom": -3.6}, {"order": "spins opposed in none of the Gd–Gd pairs at 4.38 Å, all at 4.46 Å, none at 6.14 Å and none at 7.34 Å", "energy_meV_per_magnetic_atom": -1.6}, {"order": "spins opposed in none of the Gd–Gd pairs at 4.38 Å, all at 4.46 Å, none at 6.14 Å and all at 7.34 Å", "energy_meV_per_magnetic_atom": -1.6}, {"order": "parallel spins", "energy_meV_per_magnetic_atom": 0}]}, "ground_state": {"method": "r²SCAN+rVV10", "program": "dft", "energy_above_hull_meV_per_atom": 6}, "notes_on_the_results": {"notes": ["By their coarse meshes of k-points, the list's energies can be several meV off.", "The crystal's relaxation moved far from the starting structure.", "Spins are opposed in all of the Gd–Gd pairs at 4.38 Å and in half at 4.46 Å. The spins form alternating (110) layers, 3.6 Å apart. The pairs that Te bridges at over 140° are Gd–Te–Gd at 6.14 Å (173°), all opposed.", "This is the lowest state found from 12 collinear starts. The list's distances and energies, per Gd, are from rougher runs with fewer k-points, on the structure relaxed from parallel spins. With the full k-points, and relaxed only where that promised a gain, this state lies 3.8 meV per Gd below parallel spins. Relaxing this order promised next to no gain, so its structure is the one to which the parallel start relaxed. The list leaves out further states, from −1.4 up."]}}